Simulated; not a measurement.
{"formula": "Ag3ZrCl7", "space_group": "Cm", "property": "relaxed structure and formation energy", "method": {"name": "r²SCAN+rVV10", "program": "dft"}, "notes": ["The hull is built from a list of measured and predicted phases of these elements, in the same method. Most of those were relaxed by a learned potential and then loosely by DFT, which in a few left the potential's cell as it was.", "In our tests the cohesive energies of 22 transition metals missed by 0.4 eV per atom on average, and a compound carries its elements' errors in proportion.", "A label such as Ag1 counts that element's sites, in the structure's order.", "The formation energy is relative to fcc Ag, ω-Zr (lower in r²SCAN+rVV10 than its usual form) and Cl₂ molecules.", "Our list of phases has no other structure of this formula, so none was compared.", "r²SCAN+rVV10 puts Cu's and Ag's filled d levels too high, so such a compound's gap is typically 1 to 2 eV too narrow, and can close."], "caution": "Some of these results are doubtful; see the notes after them.", "structure": {"cell": {"a": 13.196, "b": 7.222, "c": 7.892, "beta": 131.2}, "sites": [["Ag", "2a", 0, 0, 0], ["Ag", "4b", 0.0753, 0.2011, 0.6285], ["Zr", "2a", 0.6637, 0, 0.3327], ["Cl", "2a", 0.1713, 0, 0.9596], ["Cl", "2a", 0.7298, 0, 0.7267], ["Cl", "2a", 0.5845, 0, 0.963], ["Cl", "4b", 0.325, 0.2514, 0.4797], ["Cl", "4b", 0.4896, 0.24, 1.2297]], "relaxed_in": "r²SCAN+rVV10", "before_relaxation": {"source": "a calculated one from the Alexandria database", "space_group": "Cm", "cell": {"a": 13.578, "b": 7.817, "c": 7.742, "beta": 120.22}, "sites": [["Ag", "2a", 0, 0, 0], ["Ag", "4b", 0.0758, 0.2586, 0.6433], ["Zr", "2a", 0.5588, 0, 0.1978], ["Cl", "2a", 0.1299, 0, 0.852], ["Cl", "2a", 0.4549, 0, 0.4197], ["Cl", "2a", 0.6451, 0, 0.9896], ["Cl", "4b", 0.1836, 0.2721, 0.4197], ["Cl", "4b", 0.409, 0.2179, 0.9963]]}}, "values": {"formation_energy_eV_per_atom": -1.306, "energy_above_hull_meV_per_atom": 49, "cohesive_energy_eV_per_atom": 3.55, "band_gap_eV": 2.48, "gap_is_direct": false, "least_direct_gap_eV": 2.49, "density_g_per_cm3": 3.89, "volume_Å3_per_atom": 25.72, "magnetic_order": "none", "dimensions_of_bonding": 3, "is_polar": true, "nearest_neighbours_Å": {"Zr–Cl": 2.36, "Ag–Cl": 2.48}, "neighbours": {"Ag1": "4 Cl (1 at 2.48, 2 at 2.68 and 1 at 2.69 Å) [AgCl₄, with angles of 85, 89, 123 and 137°]", "Ag2": "5 Cl (4 at 2.49 to 2.71 and 1 at 3.35 Å) and 1 Ag at 2.91 Å", "Zr": "6 Cl at 2.36 to 2.62 Å [ZrCl₆ octahedron, uneven bonds, angles 84 to 97°]", "Cl1": "3 Ag (1 at 2.48 and 2 at 2.49 Å)", "Cl2": "1 Zr at 2.62 Å and 3 Ag (1 at 2.69 and 2 at 2.71 Å)", "Cl3": "1 Zr at 2.36 Å and 2 Ag at 3.35 Å", "Cl4": "1 Zr at 2.42 Å and 1 Ag at 2.70 Å (Zr–Cl–Ag 124°)", "Cl5": "1 Zr at 2.55 Å and 2 Ag at 2.58 and 2.68 Å"}, "shortest_distances_of_other_pairs_Å": {"Ag–Zr": 3.88}, "lowest_mixture_of_other_formulas": [{"formula": "Ag2ZrCl6", "space_group": "P2_1/c", "share_of_atoms": 0.818, "formation_energy_eV_per_atom": -1.506, "structure_is_from": "Alexandria"}, {"formula": "AgCl", "space_group": "Fm-3m", "share_of_atoms": 0.182, "formation_energy_eV_per_atom": -0.673, "structure_is_from": "the Materials Project"}], "energy_above_that_mixture_meV_per_atom": 49}, "notes_on_the_results": {"notes": ["DFT reaches this structure both by itself and after a learned potential has taken the relaxation's first steps. No distortion of lower symmetry was looked for, except any that an order of spins or orbitals brings, so the crystal may be unstable against one.", "The crystal's relaxation moved far from the starting structure.", "Through its 4 Cl, Ag1 shares corners with 6 Ag (Ag–Cl–Ag 105 to 125°) and 3 Zr. Through its 5 Cl, Ag2 shares edges with 1 Ag and 1 Zr, and corners with 4 Ag (Ag–Cl–Ag 71 to 125°) and 2 Zr. Through its 6 Cl, Zr shares edges with 2 Ag, and corners with 7 Ag.", "No moments survive from a start with parallel spins.", "The band gap is indirect, from a point near k = (0.48, 0, −0.07) to Γ. At their nearest, the two edges' k-points lie 0.27 Å⁻¹ apart. The least direct gap lies at Γ. Here k is in the reciprocal axes of the conventional cell."], "on_the_method": {"known_error": "On compounds with a large volume per atom in our tests, it missed measured formation enthalpies by 0.06 eV per atom and volumes by 1.7% on average. Its competing phases and elements may have used any of our builds. Put on one zero, their energies agreed within 0.13 meV per atom in nine of ten, but about one magnetic run in fifty ended in another state."}}, "run_times": {"relaxation_and_ground_state": ["The learned potential PET-MAD, first guess at the structure, which DFT may not use (11 atoms): 21 s on 4 vCPUs (AMD EPYC).", "r²SCAN+rVV10 single point, 2 runs (11 atoms, spin-polarised): 29 s (3×3×3 k-mesh) and 41 s (36 k-points) on 4 vCPUs (Intel Xeon).", "r²SCAN+rVV10 single point (11 atoms, 144 k-points): 5 s on 16 vCPUs (AMD EPYC).", "r²SCAN+rVV10 relaxation, 2 runs (11 atoms): 25 s (36 k-points, 10 steps) and 25 s (24 k-points, 12 steps) on 16 vCPUs (Intel Xeon).", "r²SCAN+rVV10 relaxation (11 atoms, 24 k-points, 2 steps): 16 s on 4 vCPUs (Intel Xeon).", "r²SCAN+rVV10 single point with band energies (11 atoms, 36 k-points, bands at 78 k-points): 14 s on 16 vCPUs (Intel Xeon).", "r²SCAN+rVV10 single point with band energies, 2 runs (11 atoms, 36 k-points): 22 s (bands at 10 k-points) and 33 s (bands at 30 k-points) on 4 vCPUs (Intel Xeon).", "Together these used 29 vCPU-minutes."]}}